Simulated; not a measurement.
{"formula": "AuIn2", "space_group": "Fm-3m", "property": "relaxed structure and ground state", "method": {"name": "B3LYP", "program": "dft", "in_general": "The crystal is relaxed with density functional theory in a plane-wave PAW code, using B3LYP, a hybrid functional that was fitted to molecules, with a fifth of exact exchange, with spin. DFT starts from a learned potential's guess (PET-MAD or PET-OMat) where that lies near the starting structure, and from the starting structure too where the guess goes far. A few collinear magnetic orders are tried wherever a moment survives, and the relaxation keeps the starting symmetry unless such an order lowers it. All this is at 0 K, for perfectly ordered crystals, without zero-point energy, spin–orbit coupling, a Hubbard U or long-range dispersion forces. Here r²SCAN relaxes each crystal first and searches its magnetic orders. B3LYP then relaxes it again on a coarser k-mesh, and its energy is corrected to the usual mesh by the change that r²SCAN shows between the two. In HSE06, where we tested it, that leaves an error of about 2 meV per atom in an insulator, and up to 20 in a metal. Where both functionals give a crystal no moments and a gap of over 0.15 eV, and r²SCAN shows that the coarser mesh displaces its structure, that is corrected in the same way."}, "notes": ["B3LYP began from r²SCAN's result, and ran on a coarser k-mesh. Its energy is corrected to the usual mesh by the change that r²SCAN shows between the two, which in a metal leaves it uncertain by 5 to 20 meV per atom."], "structure": {"cell": {"a": 6.8}, "sites": [["Au", "4a", 0, 0, 0], ["In", "8c", 0.25, 0.25, 0.25]], "relaxed_in": "B3LYP", "starting_structure": "a measured one from the Crystallography Open Database", "before_relaxation": {"space_group": "Fm-3m", "cell": {"a": 6.502}, "sites": [["Au", "4a", 0, 0, 0], ["In", "8c", 0.25, 0.25, 0.25]]}}, "values": {"volume_Å3_per_atom": 26.21, "density_g_per_cm3": 9.01, "formation_energy_eV_per_atom": -0.303, "band_gap_eV": 0.0, "magnetic_order": "none"}, "measured": ["Measured at an unlisted temperature: a = 6.502 Å (Wyckoff, Crystal Structures, volume 1, 1963; COD 9009001). The relaxed volume is 14.4% larger."], "notes_on_the_results": {"notes": ["Relaxed AuIn₂: space group Fm-3m, 3 atoms in the primitive cell, 26.21 Å³ per atom, 9.01 g/cm³", "Neighbours: Au has 8 In at 2.94 Å [cube]. In has 4 Au at 2.94 Å and 6 In at 3.40 Å.", "Formation energy: −0.303 eV per atom, from fcc Au (space group Fm-3m) and tetragonal In (space group I4/mmm).", "Magnetism: no moments. No lower state with moments came from a search in r²SCAN.", "r²SCAN had relaxed the crystal to 23.65 Å³ per atom.", "Band gap (B3LYP): none, so it is a metal."]}, "run_times": {"this_calculation": ["r²SCAN single point, 6 runs (3 atoms): from 2 s (432 k-points, light settings) to 6 s (14×14×14 k-mesh) on 4 vCPUs, summing to 21 s.", "r²SCAN relaxation, 2 runs (3 atoms): 8 s (8×8×8 k-mesh, 2 steps) and 11 s (14×14×14 k-mesh, 4 steps) on 4 vCPUs (AMD EPYC).", "B3LYP relaxation (3 atoms, 7×7×7 k-mesh, 5 steps): 3.0 min on 16 vCPUs (AMD EPYC).", "Together these used 50 vCPU-minutes."]}}